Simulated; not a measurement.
{"formula": "MgZnS2", "space_group": "P3m1", "property": "dielectric response", "method": {"name": "r²SCAN perturbation theory, at 0 K", "program": "dft", "known_error": "In our tests against measurements, in r²SCAN, electronic permittivities of main-group and closed-shell compounds were typically 4% too high (65 crystals), and static ones under 20 were 4% off (85, mostly measured at room temperature)."}, "notes": ["The indices and the reflectance, at normal incidence, hold well below the gap and above the vibrations, and the polarisability is by Clausius and Mossotti's relation. A single permittivity is a mean over directions, and the single index and the reflectance follow from the mean electronic permittivity. The principal indices are listed lowest first, and the birefringence is their spread.", "Tensors have x along a and y in the plane of a and b, and a Born tensor is that of the atom at its site's listed position, with a row for each direction of the field. An element's sites are numbered in the structure's order.", "The listed frequencies are harmonic, at Γ and transverse, with each degenerate set given once. Stability away from Γ wasn't calculated.", "The static permittivity is for a cell that keeps its shape, so it leaves out any part from a piezoelectric strain.", "The remaining notes are on the crystal's structure and ground state.", "The gap in r²SCAN is typically 20 to 30% too narrow, by our tests."], "caution": "Some of these results are doubtful; see the notes after them.", "values": {"static_permittivity": 7.56, "electronic_permittivity": 4.55, "ionic_permittivity": 3.01, "refractive_index": 2.13, "principal_refractive_indices": [2.121, 2.138, 2.138], "birefringence": 0.018, "reflectance_below_the_gap": 0.131, "electronic_polarisability_Å3_per_formula_unit": 10.9, "static_permittivity_tensor": [[7.58, 0, 0], [0, 7.58, 0], [0, 0, 7.51]], "electronic_permittivity_tensor": [[4.57, 0, 0], [0, 4.57, 0], [0, 0, 4.5]], "born_charges_e": [{"site": "Mg", "mean": 1.93, "tensor": [[1.82, 0, 0], [0, 1.82, 0], [0, 0, 2.14]]}, {"site": "Zn", "mean": 2.0, "tensor": [[2.07, 0, 0], [0, 2.07, 0], [0, 0, 1.84]]}, {"site": "S1", "mean": -2.04, "tensor": [[-2.12, 0, 0], [0, -2.12, 0], [0, 0, -1.87]]}, {"site": "S2", "mean": -1.88, "tensor": [[-1.77, 0, 0], [0, -1.77, 0], [0, 0, -2.12]]}], "infrared_active_frequencies_cm-1": [80, 225, 247, 314, 338, 366], "permittivity_that_each_adds": [0.03, 0.22, 1.3, 0.35, 0.43, 0.68], "other_optical_frequencies_cm-1": [], "highest_polar_longitudinal_frequency_cm-1": 416}, "structure": {"cell": {"a": 3.91, "c": 6.384}, "sites": [["Mg", "1a", 0, 0, 0], ["Zn", "1b", "1/3", "2/3", 0.498], ["S", "1a", 0, 0, 0.6145], ["S", "1b", "1/3", "2/3", 0.132]], "relaxed_in": "r²SCAN", "starting_structure": "a calculated one from the Open Quantum Materials Database"}, "ground_state": {"method": "r²SCAN", "program": "dft", "energy_above_hull_meV_per_atom": 32, "magnetic_order": "none"}, "notes_on_the_results": {"notes": ["The k-mesh may be coarse for the vibrations. It wasn't refined further, since a small error in their forces would change the static permittivity by under 4%.", "Of the 3.01 that the ions add to the mean permittivity, 1.30 comes from the vibration at 247 cm⁻¹ (kinetic energy 72% S and 28% Zn), 0.68 from that at 366 cm⁻¹ (56% Mg and 44% S) and 0.43 from that at 338 cm⁻¹ (57% Mg and 43% S). The lowest vibration that adds 0.1 or more is at 225 cm⁻¹ (54% Zn, 32% S and 15% Mg), and adds 0.22. The polar vibrations' mean frequency, weighted by what each adds and taken over inverse squares, is 280 cm⁻¹. That leaves out those under 225 cm⁻¹, which together add only 0.03.", "The lowest optical vibration's kinetic energy is 43% S, 29% Zn and 28% Mg, and the highest one's 56% Mg and 44% S."]}, "run_times": {"this_property": ["r²SCAN DFPT Γ-point phonons, permittivity and Born charges with their ground state (4 atoms, 144 k-points, further k-points of its own for the field's response): 35 s on 4 vCPUs (Intel Xeon)."]}}